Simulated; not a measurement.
{"formula": "Y8ZnAl2", "space_group": "C2/m", "property": "relaxed structure and formation energy", "method": {"name": "r²SCAN", "program": "dft", "known_error": "On alloys and other crystals with few anions or none in our tests, it missed measured formation enthalpies by 0.05 eV per atom and volumes by 1.5% on average. Its competing phases and elements may have used any of our builds. Put on one zero, their energies agreed within 0.13 meV per atom in nine of ten, but about one magnetic run in fifty ended in another state."}, "notes": ["A learned potential took the relaxation's first steps, and DFT finished it. No distortion of lower symmetry was looked for, except any that an order of spins or orbitals brings, so the crystal may be unstable against one.", "The hull is built from a list of measured and predicted phases of these elements, in the same method. Most of those were relaxed by a learned potential and then loosely by DFT, which in a few left the potential's cell as it was.", "In our tests the cohesive energies of 22 transition metals missed by 0.4 eV per atom on average, and a compound carries its elements' errors in proportion.", "The states at the Fermi level are averaged over about 0.1 eV.", "A label such as Y1 counts that element's sites, in the structure's order.", "The formation energy is relative to hcp Y (ferromagnetic in r²SCAN, unlike the real metal; the moments lower that metal by about 40 meV per Y atom), hcp Zn and fcc Al.", "Our list of phases has no other structure of this formula, so none was compared."], "caution": "Some of these results are doubtful; see the notes after them.", "structure": {"cell": {"a": 18.628, "b": 5.073, "c": 6.745, "beta": 104.91}, "sites": [["Y", "4i", 0.0928, 0, 0.4612], ["Y", "4i", 0.1561, 0, 0.9729], ["Y", "4i", 0.2924, 0, 0.6944], ["Y", "4i", 0.4778, 0, 0.22], ["Zn", "2a", 0, 0, 0], ["Al", "4i", 0.3154, 0, 0.2586]], "relaxed_in": "r²SCAN", "before_relaxation": {"source": "a calculated one from the Alexandria database", "space_group": "C2/m", "cell": {"a": 18.377, "b": 5.096, "c": 6.753, "beta": 103.84}, "sites": [["Y", "4i", 0.0939, 0, 0.461], ["Y", "4i", 0.1566, 0, 0.9672], ["Y", "4i", 0.2946, 0, 0.6994], ["Y", "4i", 0.478, 0, 0.2263], ["Zn", "2a", 0, 0, 0], ["Al", "4i", 0.3124, 0, 0.2591]]}}, "values": {"formation_energy_eV_per_atom": -0.207, "energy_above_hull_meV_per_atom": 51, "cohesive_energy_eV_per_atom": 3.99, "band_gap_eV": 0.0, "states_at_fermi_level_per_eV_per_atom": 0.8, "unenhanced_sommerfeld_coefficient_mJ_per_K2_per_mol_of_atoms": 1.87, "density_g_per_cm3": 4.48, "volume_Å3_per_atom": 28.0, "magnetic_order": "ferromagnetic", "kind_of_order_is_decided_in_this_method": false, "net_moment_μB_per_formula_unit": 1.25, "dimensions_of_bonding": 3, "is_polar": false, "nearest_neighbours_Å": {"Y–Zn": 2.96, "Y–Al": 3.08}, "neighbours": {"Y1": "1 Zn at 3.15 Å, 10 Y at 3.35 to 3.77 Å and 2 Al at 3.36 Å", "Y2": "1 Zn at 2.96 Å, 3 Al (1 at 3.09 and 2 at 3.10 Å) and 7 Y at 3.35 to 3.77 Å", "Y3": "4 Al (1 at 3.08, 2 at 3.30 and 1 at 3.72 Å) and 8 Y at 3.36 to 3.70 Å", "Y4": "2 Zn at 3.02 Å, 1 Al at 3.10 Å and 8 Y at 3.28 to 3.77 Å", "Zn": "8 Y (2 at 2.96, 4 at 3.02 and 2 at 3.15 Å) [cube]", "Al": "10 Y at 3.08 to 3.72 Å"}, "lowest_mixture_of_other_formulas": [{"formula": "Y2Al", "space_group": "Pnma", "share_of_atoms": 0.545, "formation_energy_eV_per_atom": -0.336, "structure_is_from": "the Materials Project"}, {"formula": "Y2Zn", "space_group": "Pnma", "share_of_atoms": 0.273, "formation_energy_eV_per_atom": -0.273, "structure_is_from": "OQMD"}, {"formula": "Y", "share_of_atoms": 0.182}], "energy_above_that_mixture_meV_per_atom": 51}, "notes_on_the_results": {"notes": ["The magnetic order is undecided, since the lowest states are too close to rank with confidence. DFT often gives a metal weak moments that the real one lacks, so this one's may not be real."]}, "run_times": {"relaxation_and_ground_state": ["The learned potential PET-MAD, first guess at the structure, which DFT may not use (11 atoms): 12 s on 4 vCPUs (AMD EPYC).", "r²SCAN single point, 2 runs (11 atoms): 12 s (120 k-points, light settings) and 43 s (36 k-points, spin-polarised) on 4 vCPUs (AMD EPYC).", "r²SCAN single point, 9 runs (11 atoms): from 14 s (120 k-points, spin-polarised, light settings) to 55 s (336 k-points, spin-polarised) on 16 vCPUs (AMD EPYC), summing to 3.1 min.", "r²SCAN relaxation (11 atoms, 128 k-points, spin-polarised, 14 steps): 2.1 min on 16 vCPUs (AMD EPYC).", "r²SCAN single point with band energies (11 atoms, 336 k-points, bands at 233 k-points, spin-polarised): 60 s on 16 vCPUs (AMD EPYC).", "Together these used 1.7 vCPU-hours."]}}